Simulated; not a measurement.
{"formula": "YPdPt2Si2", "space_group": "P-3m1", "property": "plasma frequency and Fermi velocity", "method": {"name": "r²SCAN", "program": "The DFT code and BoltzTraP2 26.3.1", "known_error": "In our tests on 28 metals, its plasma frequencies missed the measured ones by 13% in the median and were mostly too high, most of all in the magnets Fe and FeSn, at 1.7 and 2.6 times the measured."}, "notes": ["BoltzTraP2 interpolated the bands from 244 irreducible k-points. The sums over the Fermi surface are at 300 K, without spin–orbit coupling. The plasma frequency is Drude's, unscreened. All electrons are taken to have one mean free path λ, which isn't calculated. Correlations that make electrons heavier are left out."], "values": {"plasma_frequency_eV": 5.08, "rms_fermi_velocity_1e5_m_per_s": 7.29, "resistivity_times_mean_free_path_1e-16_ohm_m2": 16.8, "lowest_plasma_frequency_eV": 1.55, "highest_plasma_frequency_eV": 6.13, "resistivity_times_mean_free_path_along_best_axis_1e-16_ohm_m2": 11.9, "resistivity_times_mean_free_path_along_worst_axis_1e-16_ohm_m2": 96.8}, "structure": {"cell": {"a": 4.156, "c": 6.78}, "sites": [["Y", "1a", 0, 0, 0], ["Pd", "1b", 0, 0, 0.5], ["Pt", "2d", "1/3", "2/3", 0.289], ["Si", "2d", "1/3", "2/3", 0.6849]], "relaxed_in": "r²SCAN", "starting_structure": "a calculated one from the Alexandria database"}, "ground_state": {"method": "r²SCAN", "program": "dft", "energy_above_hull_meV_per_atom": 40, "magnetic_order": "none"}, "notes_on_the_results": {"notes": ["The plasma frequency is 6.13 eV in the ab plane and 1.55 along c, with a root mean square of 5.08. On their own k-mesh, these sums have 0.31 states per eV and atom at the Fermi level.", "The resistivity times λ is 11.9 × 10⁻¹⁶ Ω m² in the ab plane and 96.8 along c, with a harmonic mean of 16.8."]}, "run_times": {"this_property": ["r²SCAN single point with band energies, 3 runs (6 atoms, 450 k-points): from 11 s (bands at 94 k-points) to 23 s (bands at 320 k-points) on 4 vCPUs (AMD EPYC), summing to 52 s.", "BoltzTraP2, band interpolation and Boltzmann transport, 2 runs (6 atoms, 5 bands): 10 s (94 irreducible k-points) and 11 s (244 irreducible k-points) on 4 vCPUs (AMD EPYC).", "Together these used 4.9 vCPU-minutes."]}}